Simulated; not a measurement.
{"formula": "C10H12AgN5O3", "space_group": "C2/c", "property": "relaxed structure and formation energy", "method": {"name": "r²SCAN+rVV10", "program": "dft", "known_error": "On molecular and organic crystals with hydrogen in our tests, none with a Hubbard U, it put 14 formation energies 0.1 eV per atom below their measured enthalpies, and made volumes 5% too small, on average. Its competing phases and elements may have used any of our builds. Put on one zero, their energies agreed within 0.13 meV per atom in nine of ten, but about one magnetic run in fifty ended in another state."}, "notes": ["The hull is built from a list of measured and predicted phases of these elements, in the same method. Most of those were relaxed by a learned potential and then loosely by DFT, which in a few left the potential's cell as it was.", "In our tests the cohesive energies of 22 transition metals missed by 0.4 eV per atom on average, and a compound carries its elements' errors in proportion.", "The formation energy leaves out zero-point energy, which matters with so much hydrogen, and in our tests those of compounds rich in N–H bonds lay 0.06 to 0.19 eV per atom below their measured enthalpies.", "The cohesive energy is relative to free atoms, and not to free molecules.", "An organic compound can lie far above the hull and still keep, since its bonds change only over high barriers.", "The groups are judged by their atoms' distances, and leave out bonds to metals.", "A label such as C1 counts that element's sites, in the structure's order.", "The formation energy is relative to fcc Ag, graphite, O₂ molecules, N₂ molecules and H₂ molecules.", "Our list of phases has no other structure of this formula, so none was compared.", "r²SCAN+rVV10 puts Cu's and Ag's filled d levels too high, so such a compound's gap is typically 0.6 to 1.1 eV too narrow, and can close."], "values": {"formation_energy_eV_per_atom": -0.131, "energy_above_hull_meV_per_atom": 309, "cohesive_energy_eV_per_atom": 4.67, "band_gap_eV": 2.92, "gap_is_direct": false, "least_direct_gap_eV": 2.94, "density_g_per_cm3": 1.94, "volume_Å3_per_atom": 9.89, "magnetic_order": "none", "covalent_groups_of_non_metals_per_formula_unit": {"C5H6N2": 2, "NO3": 1}, "dimensions_of_bonding": 0, "is_polar": false, "nearest_neighbours_Å": {"N–H": 1.01, "C–H": 1.08, "O–N": 1.25, "C–N": 1.35, "Ag–N": 2.12}, "neighbours": {"Ag": "2 N at 2.12 Å (173° apart) and 2 O at 2.80 Å [AgN₂O₂, all to one side, with angles of 87, 91, 151 and 173°]", "C1 and C4": "1 H at 1.08 to 1.09 Å, 1 N at 1.35 Å and 1 C at 1.37 Å (N–C–C 124°)", "C2 and C5": "1 H at 1.08 Å and 2 C at 1.37 to 1.41 Å (C–C–C 120°)", "C3": "1 N at 1.35 Å and 2 C at 1.41 Å", "O1": "1 N at 1.26 Å", "O2": "1 N at 1.25 Å and 1 Ag at 2.80 Å (N–O–Ag 113°)", "N1": "3 O (2 at 1.25 and 1 at 1.26 Å)", "N2": "2 C at 1.35 Å (117° apart) and 1 Ag at 2.12 Å", "N3": "2 H at 1.01 and 1.02 Å (118° apart) and 1 C at 1.35 Å", "H1, H2, H4 and H6": "1 C at 1.08 to 1.09 Å", "H3": "1 N at 1.01 Å, facing 1 O at 2.13 Å (N–H···O 165°)", "H5": "1 N at 1.02 Å, facing 1 O at 1.89 Å (N–H···O 174°)"}, "shortest_distances_of_other_pairs_Å": {"Ag–C": 3.01}, "lowest_mixture_of_other_formulas": [{"formula": "NH4CH2O2N", "space_group": "Ibam", "share_of_atoms": 0.532, "formation_energy_eV_per_atom": -0.731, "structure_is_from": "the Materials Project"}, {"formula": "C", "share_of_atoms": 0.25}, {"formula": "C3H6N6", "space_group": "P2_1/c", "share_of_atoms": 0.121, "formation_energy_eV_per_atom": -0.23}, {"formula": "NH3", "space_group": "P2_13", "share_of_atoms": 0.065, "formation_energy_eV_per_atom": -0.365, "structure_is_from": "the Materials Project"}, {"formula": "Ag", "share_of_atoms": 0.032}], "energy_above_that_mixture_meV_per_atom": 309}, "structure": {"cell": {"a": 6.959, "b": 11.959, "c": 14.774, "beta": 94.24}, "sites": [["Ag", "4e", 0, 0.1073, 0.25], ["C", "8f", 0.0007, 0.1951, 0.4408], ["C", "8f", 0.0299, 0.2021, 0.5335], ["C", "8f", 0.1548, 0.1257, 0.5806], ["C", "8f", 0.2054, 0.0451, 0.435], ["C", "8f", 0.2441, 0.0456, 0.5276], ["O", "4e", 0, 0.509, 0.25], ["O", "8f", 0.1298, 0.3334, 0.7954], ["N", "4e", 0, 0.6143, 0.25], ["N", "8f", 0.0851, 0.1181, 0.3902], ["N", "8f", 0.1856, 0.1269, 0.6716], ["H", "8f", 0.0422, 0.2661, 0.9298], ["H", "8f", 0.0957, 0.2531, 0.0961], ["H", "8f", 0.1417, 0.1928, 0.7077], ["H", "8f", 0.1599, 0.4837, 0.9402], ["H", "8f", 0.211, 0.4239, 0.2988], ["H", "8f", 0.2281, 0.4835, 0.1066]], "relaxed_in": "r²SCAN+rVV10", "before_relaxation": {"source": "a measured one from the Crystallography Open Database", "space_group": "C2/c", "cell": {"a": 7.266, "b": 12.275, "c": 14.803, "beta": 95.08}, "sites": [["Ag", "4e", 0, 0.1094, 0.25], ["C", "8f", 0.003, 0.1905, 0.4434], ["C", "8f", 0.0369, 0.1976, 0.5353], ["C", "8f", 0.1602, 0.1251, 0.5803], ["C", "8f", 0.2008, 0.0489, 0.435], ["C", "8f", 0.2433, 0.0484, 0.5263], ["O", "4e", 0, 0.5151, 0.25], ["O", "8f", 0.1263, 0.335, 0.7919], ["N", "4e", 0, 0.6143, 0.25], ["N", "8f", 0.0803, 0.1178, 0.3912], ["N", "8f", 0.1959, 0.1261, 0.6715], ["H", "8f", 0.0218, 0.2503, 0.9325], ["H", "8f", 0.08, 0.24, 0.0851], ["H", "8f", 0.1417, 0.1727, 0.7035], ["H", "8f", 0.1734, 0.4977, 0.9472], ["H", "8f", 0.2271, 0.4198, 0.3026], ["H", "8f", 0.2409, 0.4982, 0.0994]]}}, "measured": ["Measured at 295 K: a = 7.266 Å, b = 12.275 Å, c = 14.803 Å and β = 95.08° (Kristiansson, Acta Crystallographica C, 2000; COD 2010654). The relaxed volume is 6.8% smaller. In the measured cell, the relaxed fractional coordinates put every atom but H within 0.08 Å of its measured place, and every H within 0.26 Å. A measured place of H is often rough, above all where it was found with X-rays, which hardly see H and put it too near the atom that it is bonded to. One N atom's 3 nearest O in the measured crystal lie at a mean of 1.23 Å, and in the relaxed one the same atoms lie at a mean of 1.25 Å. Either the calculation or the measurement may be at fault, since published coordinates are often much less sure than the cell."], "notes_on_the_results": {"notes": ["DFT reaches this structure both by itself and after a learned potential has taken the relaxation's first steps. No distortion of lower symmetry was looked for, except any that an order of spins or orbitals brings, so the crystal may be unstable against one.", "Its volume ends 7% smaller than in the measured structure from which it began. The calculation leaves out thermal and zero-point expansion.", "The strongest bonds, judged by their lengths, form separate AgC₁₀N₄H₁₂ and NO₃ groups, and the shortest contact between those is O–H at 1.89 Å. Between atoms other than H it is Ag–O at 2.80 Å.", "No moments survive from a start with parallel spins.", "The band gap is indirect, from a point near k = (0, 0.67, 0) to a point near k = (0.28, 0, 0.41). The least direct gap lies at a point near k = (0, 0.67, 0). Here k is in the reciprocal axes of the conventional cell."]}, "run_times": {"relaxation_and_ground_state": ["The learned potential PET-MAD, first guess at the structure, which DFT may not use (62 atoms): 28 s on 4 vCPUs (AMD EPYC).", "r²SCAN+rVV10 single point, 2 runs (62 atoms, 16 k-points, spin-polarised): 13 to 15 s each on 16 vCPUs (AMD EPYC).", "r²SCAN+rVV10 relaxation, 4 runs (62 atoms): from 12 s (12 k-points, 5 steps) to 38 s (16 k-points, 13 steps) on 16 vCPUs (AMD EPYC), summing to 94 s.", "r²SCAN+rVV10 single point with band energies, 2 runs (62 atoms, 16 k-points): 12 s (bands at 22 k-points) and 22 s (bands at 57 k-points) on 16 vCPUs (AMD EPYC).", "Together these used 43 vCPU-minutes."]}}